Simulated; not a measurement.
{"formula": "BaLaCuTeSe2", "space_group": "Cmcm", "property": "orbital make-up of the electronic states", "method": {"name": "r²SCAN+rVV10, with Löwdin's projections of the states", "program": "our DFT code", "known_error": "In our tests on 61 crystals, our DFT code and VASP agreed within 0.05 eV on a centre and 1 point on a share nine times in ten, but another choice of orbitals often changes a share by 10 to 60% of itself, and typically moves a centre by 0.1 eV, or by 0.3 for an early metal's d and 0.7 for a metal's p."}, "notes": ["Our DFT code projects the states on free atoms' orbitals, made orthogonal by Löwdin's method, and our own script averages over energy, so counts and shares are approximate.", "A shell's centre is the mean energy of the middle 80% of its filled states, over all its element's atoms, and its marks are the means around their 10% and 90% points. Its count includes its share of the bonds, so a formally empty shell has one too.", "Energies are from the valence-band top, and states are counted down to −12 eV, or −17 for Ba 5p, La 5d, Te 5s, Te 5p and Se 4p. A shell may have gaps between its marks, so its centre is a mean and needn't be a level. Weight in a distant band can pull a mark far out, and the centre too.", "The shares of the highest filled and the lowest empty state are means over any states that are degenerate with them. Those within 0.3 eV can differ, since a flatter band nearby can outweigh that state.", "The rest of the states lies in shells that aren't named, such as most elements' outer s, or in no orbital, as between the atoms. Most metals' empty p shells aren't projected on, so their neighbours' counts and shares take in part of that weight.", "The empty d shell of Ba is projected on for the shares, and not for the counts.", "The d shells of Ba and La are wide enough to take in part of the neighbours' states, so their weight in the filled states can be too high.", "The f shell of La is empty in the free atom, so its count is mixed in from other states, and its weight in the filled states depends much on the projection.", "These states are calculated without spin–orbit coupling, which would split Ba 5p, Se 4p and Te 5p.", "The remaining notes are on the crystal's structure and ground state.", "r²SCAN+rVV10 puts Cu's and Ag's filled d levels too high, so such a compound's gap is typically 0.6 to 1.1 eV too narrow, and can close."], "structure": {"cell": {"a": 4.337, "b": 14.332, "c": 11.715}, "sites": [["Ba", "4c", 0, 0.2323, 0.25], ["La", "4a", 0, 0, 0], ["Cu", "4c", 0, 0.5278, 0.25], ["Te", "4c", 0, 0.9188, 0.25], ["Se", "8f", 0, 0.3701, 0.5797]], "relaxed_in": "r²SCAN+rVV10", "starting_structure": "a calculated one from the Open Quantum Materials Database"}, "values": {"filled_shells": {"Ba 5p": {"electrons_per_atom": 6.0, "centre_eV": -13.2, "lower_mark_eV": -13.6, "upper_mark_eV": -12.1}, "La 5d": {"electrons_per_atom": 1.9, "centre_eV": null, "lower_mark_eV": null, "upper_mark_eV": -1.0}, "La 4f": {"electrons_per_atom": 0.2, "centre_eV": -1.38, "lower_mark_eV": -3.4, "upper_mark_eV": -0.4}, "Cu 3d": {"electrons_per_atom": 9.8, "centre_eV": -1.8, "lower_mark_eV": -2.9, "upper_mark_eV": -0.6}, "Te 5s": {"electrons_per_atom": 1.7, "centre_eV": -10.69, "lower_mark_eV": -11.5, "upper_mark_eV": -9.5}, "Te 5p": {"electrons_per_atom": 4.9, "centre_eV": -2.36, "lower_mark_eV": -4.0, "upper_mark_eV": -0.5}, "Se 4p": {"electrons_per_atom": 5.0, "centre_eV": -2.34, "lower_mark_eV": -3.6, "upper_mark_eV": -0.8}}, "shares_within_0.3_eV_of_the_valence_band_top_percent": {"Cu 3d": 34, "Te 5p": 33, "Se 4p": 22, "La 4f": 4, "Ba 5d": 3, "La 5d": 2, "the rest": 2}, "shares_within_0.3_eV_of_the_conduction_band_bottom_percent": {"La 5d": 50, "Ba 5d": 36, "Se 4p": 3, "Cu 3d": 3, "La 4f": 2, "Te 5p": 1, "the rest": 5}, "shares_of_the_highest_filled_state_percent": {"Te 5p": 41, "Cu 3d": 29, "Se 4p": 21, "La 4f": 5, "Ba 5d": 2, "the rest": 2}, "shares_of_the_lowest_empty_state_percent": {"La 5d": 50, "Ba 5d": 37, "Cu 3d": 5, "Se 4p": 2, "Te 5p": 1, "the rest": 4}}, "ground_state": {"method": "r²SCAN+rVV10", "program": "our DFT code", "energy_above_hull_meV_per_atom": 27, "magnetic_order": "none"}, "notes_on_the_results": {"notes": ["Part of La 5d lies far down, among the s bands, which pull its lower mark down to −10.7 eV, and can pull its centre too, which comes out at −3.17 eV, so neither is given as a value.", "The highest energy at which Ba 5p holds most of the states is −12.96 eV, and the next band begins 0.40 eV above that."]}, "run_times": {"this_property": ["Our DFT code, r²SCAN+rVV10 single point with density of states, 2 runs (12 atoms, 108 k-points, 980-point k-mesh for the density of states): 50 to 56 s each on 16 vCPUs (AMD EPYC).", "Of these, the runs added for the analysis of the shells (methods run: r²SCAN+rVV10) used 13 vCPU-minutes.", "Of these, the runs added for the analysis of the band edges (methods run: r²SCAN+rVV10) used 15 vCPU-minutes.", "A calculation may also rest on runs that weren't added for it."]}}